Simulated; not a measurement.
{"material": "amorphous SiO₂/largely crystalline HfO₂ with an oxide layer of 50% Y and 50% Zr", "family": "dipole layers between amorphous silica and largely crystalline hafnia", "design": {"dopant": "Y", "codopant": "Zr", "share": 50}, "added_cations_1e14_per_cm2": {"Y": 3.63, "Zr": 3.63}, "method": "Learned potentials made this structure. NEP89 quenched the two films, and PET-MAD relaxed them, and then, with every mass set to 25 u, melted the middle of the stack at 5000 K, held it at 3200 K for 4.5 ps, cooled it to 1400 K in 9 ps and then to 100 K, and relaxed it. r²SCAN at 500 eV (PAW, Γ point, dipole correction) then relaxed it for up to 12 steps, towards 0.12 eV/Å. Atoms tagged 0 stayed where the potentials put them, and those tagged 2 moved as one body. The undoped stacks' and crystalline oxides' values were calculated beforehand in the DFT code, with the same PAW files. A threshold shift is the vacuum step of a blank, which is the same stack with a layer of HfO₂, less this stack's.", "check_against_measurements": "This method missed its check: for six elements, differences between mean shifts were 0.32 V off, where 0.25 was allowed and predicting no change gives 0.44. That supports a large change's direction, and not its size. The other quantities are unchecked. Measured with Y alone, in other stacks: −0.14 V for 0.1 nm of its oxide, and −0.22 V for 0.7 nm (Zheng et al., IEEE Transactions on Electron Devices, 2022). No measured shift was compared for Zr.", "limits": "There is no silicon channel, gate metal or fixed charge, and the layer was put at the interface by hand. The potentials have no explicit long-range electrostatics. PET-MAD's energies favour large dipoles more than r²SCAN's do, so it probably exaggerates differences between layers. The slab's free faces can set its gap. The melt's height is fixed by an assumed volume for each oxide, which the added thickness mostly repeats.", "note": "This is one small glass. Its step scatters from glass to glass by 0.6 to 1.2 V, depending on the layer, so only the mean of many is a prediction. A state's shares are as the DFT code divides it among the atoms, and another division would give other shares.", "zero_of_the_shifts": "The blank only adds HfO₂ to HfO₂, which should shift nothing, yet its vacuum step lies 0.26 ± 0.05 V from that of the stack with no layer, for an unknown cause. So the zero of these shifts is unsure by about that much, and those from the blank were mostly more negative than the measured ones.", "threshold_shift_of_all_cells_V": {"mean": -0.286, "standard_error": 0.068, "cells": 128, "mean_from_the_stack_with_no_layer": -0.021}, "r2SCAN": {"vacuum_step_hafnia_less_silica_eV": -2.14, "slab_gap_eV": 3.457, "highest_filled_state_shares": {"Si": 0.04, "O": 0.94, "Hf": 0.0, "Y": 0.02, "Zr": 0.0}, "lowest_empty_state_shares": {"Si": 0.0, "O": 0.39, "Hf": 0.6, "Y": 0.0, "Zr": 0.01}, "threshold_shift_V": 0.614, "largest_force_left_eV_per_angstrom": 0.116, "dopants": {"Y": {"effective_coordination_number": 4.34, "oxygen_bond_angstrom": 2.214, "share_of_its_oxygens_on_Si": 0.75, "share_of_its_oxygens_on_Hf": 0.19}, "Zr": {"effective_coordination_number": 5.61, "oxygen_bond_angstrom": 2.089, "share_of_its_oxygens_on_Si": 0.2, "share_of_its_oxygens_on_Hf": 0.75}}, "Si_O_Si_bridges": 40, "oxygens_on_one_Si": 16, "O_O_bonds": 0}, "structure_from_the_learned_potentials": {"cell_angstrom": [10.5, 10.5, 29.0], "elements": "Si Si O O Si O Si O Si Si O O O O O O Si O O Si O O Si O O O O O Si O O O O Si O O Si Si O O Si O Si Si O O Si Si O O O O O O Si O O O O O O O Si O O Si O Si Si O O Si O O O Hf Hf O Hf Hf O Hf Hf O O O O O O Hf O O O O O O O O O Hf Hf O O O Hf Hf O O O Hf O O O O Hf O Hf O O Hf Hf O Hf Hf Hf Hf O O O O O Hf O Hf O O O O O Hf O O O Hf O O O Y O Y O Y O O Zr Zr O O O Y O Zr O Zr O O", "tags": "1010111100011110001000011011000000011001111000111010100111000110000100011122122211121221221112212221211211121222212111221211212111222211212111221111111111111111111111", "positions_angstrom": [[0.18, 10.347, 11.447], [3.743, 7.962, 6.101], [0.7, 5.788, 16.618], [6.683, 7.696, 7.996], [9.954, 5.069, 10.819], [1.358, 7.936, 9.382], [3.93, 4.817, 13.458], [2.689, 5.604, 9.138], [7.82, 4.75, 7.154], [2.595, 2.684, 7.43], [5.491, 1.182, 6.267], [8.71, 4.806, 15.376], [5.182, 5.642, 12.65], [6.125, 8.197, 12.485], [5.993, 10.098, 10.606], [7.615, 5.301, 8.672], [2.109, 6.927, 8.41], [10.08, 1.79, 8.266], [8.538, 4.572, 11.334], [6.416, 6.373, 8.88], [4.412, 10.348, 8.229], [3.906, 3.559, 7.749], [4.159, 0.345, 6.693], [7.005, 10.496, 13.15], [3.765, 7.646, 11.597], [9.396, 4.462, 6.99], [4.377, 10.234, 12.776], [4.163, 1.362, 10.412], [6.806, 7.455, 6.384], [1.114, 6.364, 7.278], [6.284, 1.548, 8.764], [2.072, 2.208, 8.866], [2.573, 7.153, 5.249], [4.028, 4.717, 8.87], [5.128, 5.672, 8.217], [0.612, 7.146, 14.084], [10.239, 7.964, 9.466], [6.64, 1.864, 7.198], [7.368, 5.939, 6.128], [6.175, 6.571, 10.478], [1.052, 5.666, 13.509], [0.152, 3.841, 9.916], [8.494, 0.035, 13.76], [9.496, 8.738, 6.456], [3.752, 9.564, 5.801], [1.523, 3.654, 6.757], [5.841, 9.796, 12.233], [0.546, 2.338, 9.452], [4.682, 4.147, 10.202], [0.493, 5.216, 5.061], [9.525, 0.008, 12.54], [6.892, 3.44, 6.921], [1.579, 10.04, 12.212], [9.544, 8.254, 8.017], [1.056, 6.641, 5.686], [9.78, 6.507, 9.999], [10.037, 9.259, 10.428], [0.526, 1.313, 10.743], [3.296, 7.754, 7.665], [2.926, 1.389, 6.54], [8.011, 1.134, 6.801], [3.556, 3.415, 12.806], [5.217, 7.057, 11.752], [10.473, 7.84, 5.504], [5.292, 7.533, 5.768], [9.605, 1.288, 6.772], [10.063, 10.273, 6.391], [5.191, 0.554, 9.514], [0.107, 3.94, 6.053], [7.954, 8.522, 5.914], [10.096, 2.412, 5.664], [3.871, 10.465, 16.256], [2.928, 2.27, 19.928], [8.324, 2.057, 19.852], [1.804, 4.042, 22.122], [8.524, 0.541, 23.504], [6.933, 2.089, 18.253], [4.523, 7.547, 21.929], [3.277, 0.543, 23.514], [5.938, 2.293, 22.403], [7.864, 7.45, 17.478], [1.545, 9.225, 18.396], [1.397, 2.373, 18.562], [9.775, 4.045, 21.918], [0.284, 2.377, 20.298], [9.774, 0.544, 21.922], [4.573, 2.297, 23.88], [3.402, 9.341, 19.999], [4.523, 0.547, 21.926], [0.691, 5.793, 22.404], [0.098, 4.016, 18.368], [8.212, 0.288, 17.719], [7.556, 4.016, 18.612], [9.772, 7.545, 21.919], [1.804, 7.545, 22.124], [4.808, 2.223, 18.209], [9.822, 2.296, 23.878], [7.382, 9.294, 23.928], [7.381, 5.789, 23.933], [6.788, 9.236, 17.891], [5.938, 9.293, 22.406], [0.307, 0.589, 18.459], [3.145, 9.42, 15.278], [2.131, 2.294, 23.939], [9.47, 7.531, 19.875], [9.386, 0.374, 19.869], [3.044, 0.121, 17.784], [2.132, 9.294, 23.938], [6.29, 2.8, 16.342], [3.276, 7.544, 23.516], [7.053, 0.543, 22.112], [4.523, 4.051, 21.928], [1.803, 0.544, 22.126], [5.627, 7.8, 18.786], [0.691, 2.293, 22.407], [5.666, 2.434, 20.353], [10.404, 4.017, 16.128], [2.659, 7.494, 18.292], [9.823, 9.29, 23.878], [8.527, 7.54, 23.505], [9.227, 3.955, 19.881], [7.38, 2.291, 23.927], [4.256, 0.716, 19.696], [4.017, 7.382, 19.858], [0.69, 9.293, 22.407], [1.486, 5.778, 18.518], [7.054, 4.044, 22.113], [5.593, 5.72, 20.287], [5.124, 4.841, 17.924], [0.849, 2.145, 16.482], [7.05, 7.541, 22.12], [3.276, 4.043, 23.515], [9.822, 5.791, 23.875], [8.526, 4.041, 23.503], [0.443, 9.256, 20.241], [8.855, 2.542, 16.811], [4.573, 5.794, 23.89], [3.033, 5.571, 19.928], [2.13, 5.794, 23.935], [4.321, 3.936, 19.658], [2.664, 3.926, 17.878], [0.368, 5.812, 20.257], [4.575, 9.296, 23.884], [5.936, 5.791, 22.411], [4.38, 4.645, 15.001], [0.506, 9.431, 16.631], [8.902, 9.556, 15.011], [3.101, 1.416, 12.144], [8.312, 5.912, 19.926], [6.46, 4.104, 11.391], [0.778, 4.317, 14.358], [2.707, 8.489, 13.338], [3.834, 1.508, 15.698], [6.101, 0.14, 19.198], [4.279, 3.314, 16.466], [7.632, 3.173, 14.927], [8.803, 1.463, 14.536], [2.701, 5.926, 13.446], [0.512, 5.435, 12.001], [9.96, 7.599, 15.987], [0.144, 7.537, 18.293], [9.792, 0.714, 16.386], [5.402, 9.932, 16.645], [6.734, 5.922, 18.529], [8.29, 9.16, 19.771], [6.661, 3.196, 13.286]]}, "structure_after_r2SCAN": {"cell_angstrom": [10.5, 10.5, 29.0], "elements": "Si Si O O Si O Si O Si Si O O O O O O Si O O Si O O Si O O O O O Si O O O O Si O O Si Si O O Si O Si Si O O Si Si O O O O O O Si O O O O O O O Si O O Si O Si Si O O Si O O O Hf Hf O Hf Hf O Hf Hf O O O O O O Hf O O O O O O O O O Hf Hf O O O Hf Hf O O O Hf O O O O Hf O Hf O O Hf Hf O Hf Hf Hf Hf O O O O O Hf O Hf O O O O O Hf O O O Hf O O O Y O Y O Y O O Zr Zr O O O Y O Zr O Zr O O", "tags": "1010111100011110001000011011000000011001111000111010100111000110000100011122122211121221221112212221211211121222212111221211212111222211212111221111111111111111111111", "positions_angstrom": [[0.158, 10.388, 11.379], [3.743, 7.962, 6.101], [0.305, 5.848, 16.39], [6.683, 7.696, 7.996], [9.944, 5.078, 10.748], [1.344, 7.914, 9.396], [3.86, 4.854, 13.352], [2.69, 5.602, 9.132], [7.82, 4.75, 7.154], [2.595, 2.684, 7.43], [5.491, 1.182, 6.267], [8.415, 4.754, 15.046], [5.137, 5.615, 12.57], [6.082, 8.161, 12.479], [5.925, 9.982, 10.511], [7.615, 5.301, 8.672], [2.109, 6.927, 8.41], [10.08, 1.79, 8.266], [8.571, 4.54, 11.336], [6.416, 6.373, 8.88], [4.412, 10.348, 8.229], [3.906, 3.559, 7.749], [4.159, 0.345, 6.693], [6.918, 10.544, 12.936], [3.774, 7.624, 11.45], [9.396, 4.462, 6.99], [4.315, 10.155, 12.719], [4.22, 1.386, 10.446], [6.806, 7.455, 6.384], [1.114, 6.364, 7.278], [6.284, 1.548, 8.764], [2.072, 2.208, 8.866], [2.573, 7.153, 5.249], [4.028, 4.717, 8.87], [5.128, 5.672, 8.217], [0.507, 7.183, 13.913], [10.225, 7.967, 9.455], [6.64, 1.864, 7.198], [7.368, 5.939, 6.128], [6.22, 6.553, 10.476], [1.004, 5.708, 13.386], [0.13, 3.876, 9.827], [8.369, 0.087, 13.587], [9.496, 8.738, 6.456], [3.752, 9.564, 5.801], [1.523, 3.654, 6.757], [5.759, 9.734, 12.129], [0.542, 2.368, 9.424], [4.667, 4.147, 10.199], [0.493, 5.216, 5.061], [9.519, 0.026, 12.494], [6.892, 3.44, 6.921], [1.562, 10.07, 12.114], [9.544, 8.254, 8.017], [1.056, 6.641, 5.686], [9.716, 6.529, 9.981], [10.016, 9.278, 10.392], [0.465, 1.368, 10.722], [3.296, 7.754, 7.665], [2.926, 1.389, 6.54], [8.011, 1.134, 6.801], [3.358, 3.465, 12.774], [5.206, 7.028, 11.694], [10.473, 7.84, 5.504], [5.292, 7.533, 5.768], [9.605, 1.288, 6.772], [10.063, 10.273, 6.391], [5.182, 0.551, 9.499], [0.107, 3.94, 6.053], [7.954, 8.522, 5.914], [10.096, 2.412, 5.664], [3.593, 10.483, 16.045], [2.508, 2.312, 19.687], [7.904, 2.118, 19.641], [1.327, 4.107, 21.866], [8.047, 0.606, 23.248], [6.524, 2.132, 18.055], [4.045, 7.612, 21.672], [2.8, 0.608, 23.257], [5.461, 2.358, 22.147], [7.567, 7.501, 17.453], [1.2, 9.28, 18.206], [0.99, 2.459, 18.34], [9.298, 4.11, 21.662], [-0.151, 2.456, 20.049], [9.296, 0.609, 21.666], [4.096, 2.361, 23.624], [2.929, 9.379, 19.756], [4.046, 0.612, 21.67], [0.214, 5.858, 22.148], [-0.3, 4.092, 18.116], [7.874, 0.328, 17.575], [7.171, 4.065, 18.342], [9.295, 7.609, 21.662], [1.326, 7.61, 21.867], [4.389, 2.248, 17.964], [9.344, 2.361, 23.622], [6.904, 9.359, 23.671], [6.903, 5.854, 23.676], [6.445, 9.278, 17.752], [5.461, 9.358, 22.15], [-0.033, 0.645, 18.253], [2.922, 9.362, 15.127], [1.653, 2.358, 23.683], [9.015, 7.58, 19.572], [8.968, 0.426, 19.609], [2.75, 0.133, 17.55], [1.654, 9.359, 23.682], [5.925, 2.748, 16.146], [2.798, 7.608, 23.259], [6.576, 0.608, 21.856], [4.046, 4.116, 21.672], [1.326, 0.608, 21.869], [5.21, 7.847, 18.536], [0.213, 2.358, 22.151], [5.233, 2.506, 20.092], [10.088, 4.064, 15.873], [2.276, 7.533, 18.032], [9.345, 9.354, 23.622], [8.05, 7.605, 23.248], [8.807, 4.012, 19.624], [6.902, 2.356, 23.671], [3.829, 0.757, 19.435], [3.596, 7.421, 19.595], [0.212, 9.357, 22.15], [1.067, 5.854, 18.278], [6.576, 4.108, 21.857], [5.138, 5.783, 20.047], [4.735, 4.847, 17.712], [0.521, 2.196, 16.272], [6.572, 7.606, 21.864], [2.798, 4.108, 23.258], [9.345, 5.856, 23.619], [8.049, 4.106, 23.247], [-0.014, 9.308, 20.001], [8.514, 2.562, 16.625], [4.096, 5.859, 23.634], [2.594, 5.622, 19.69], [1.653, 5.859, 23.678], [3.874, 3.989, 19.407], [2.276, 3.975, 17.628], [-0.086, 5.888, 19.994], [4.098, 9.361, 23.628], [5.459, 5.856, 22.155], [4.342, 4.702, 14.886], [0.269, 9.526, 16.399], [8.653, 9.611, 14.868], [3.109, 1.423, 12.164], [7.866, 5.942, 19.749], [6.488, 4.08, 11.262], [0.677, 4.377, 14.24], [2.661, 8.477, 13.164], [3.498, 1.499, 15.414], [5.683, 0.168, 19.031], [3.914, 3.309, 16.227], [7.303, 3.126, 14.761], [8.614, 1.525, 14.349], [2.649, 5.99, 13.38], [0.562, 5.452, 11.865], [9.771, 7.717, 15.702], [-0.214, 7.634, 18.045], [9.489, 0.762, 16.218], [5.141, 10.032, 16.446], [6.325, 5.958, 18.335], [7.843, 9.225, 19.607], [6.404, 3.052, 13.084]]}, "run_times": ["melt and quench of 2 cells with the learned potential PET-MAD, 64 runs (166 atoms): 2,063 to 6,118 s each on 4 vCPUs (AMD EPYC, Intel Xeon).", "r²SCAN relaxation, 128 runs (166 atoms): 125 to 1,102 s each on 16 vCPUs (AMD EPYC, Intel Xeon).", "HSE06 single point, 4 runs (166 atoms): 423 to 1,475 s each on 16 vCPUs (AMD EPYC, Intel Xeon)."]}